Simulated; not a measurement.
{"material": "amorphous SiO₂/largely crystalline HfO₂ with an oxide layer of 75% Pb and 25% V", "family": "dipole layers between amorphous silica and largely crystalline hafnia", "design": {"dopant": "Pb", "codopant": "V", "share": 25}, "added_cations_1e14_per_cm2": {"Pb": 5.44, "V": 1.81}, "method": "Learned potentials made this structure. NEP89 quenched the two films, and PET-MAD relaxed them, and then, with every mass set to 25 u, melted the middle of the stack at 5000 K, held it at 3200 K for 4.5 ps, cooled it to 1400 K in 9 ps and then to 100 K, and relaxed it. r²SCAN at 500 eV (PAW, Γ point, dipole correction) then relaxed it for up to 12 steps, towards 0.12 eV/Å. Atoms tagged 0 stayed where the potentials put them, and those tagged 2 moved as one body. The undoped stacks' and crystalline oxides' values were calculated beforehand in the DFT code, with the same PAW files. A threshold shift is the vacuum step of a blank, which is the same stack with a layer of HfO₂, less this stack's.", "check_against_measurements": "This method missed its check: for six elements, differences between mean shifts were 0.32 V off, where 0.25 was allowed and predicting no change gives 0.44. That supports a large change's direction, and not its size. The other quantities are unchecked. No measured shift was compared for Pb. No measured shift was compared for V.", "limits": "There is no silicon channel, gate metal or fixed charge, and the layer was put at the interface by hand. The potentials have no explicit long-range electrostatics. PET-MAD's energies favour large dipoles more than r²SCAN's do, so it probably exaggerates differences between layers. The slab's free faces can set its gap. The melt's height is fixed by an assumed volume for each oxide, which the added thickness mostly repeats.", "note": "This is one small glass. Its step scatters from glass to glass by 0.6 to 1.2 V, depending on the layer, so only the mean of many is a prediction. A state's shares are as the DFT code divides it among the atoms, and another division would give other shares.", "zero_of_the_shifts": "The blank only adds HfO₂ to HfO₂, which should shift nothing, yet its vacuum step lies 0.26 ± 0.05 V from that of the stack with no layer, for an unknown cause. So the zero of these shifts is unsure by about that much, and those from the blank were mostly more negative than the measured ones.", "threshold_shift_of_all_cells_V": {"mean": -0.784, "standard_error": 0.07, "cells": 127, "mean_from_the_stack_with_no_layer": -0.523}, "r2SCAN": {"vacuum_step_hafnia_less_silica_eV": -0.832, "slab_gap_eV": 2.841, "highest_filled_state_shares": {"O": 0.8, "Si": 0.0, "Hf": 0.04, "V": 0.0, "Pb": 0.16}, "lowest_empty_state_shares": {"O": 0.27, "Si": 0.01, "Hf": 0.02, "V": 0.65, "Pb": 0.05}, "threshold_shift_V": 0.084, "largest_force_left_eV_per_angstrom": 0.52, "dopants": {"Pb": {"effective_coordination_number": 3.02, "oxygen_bond_angstrom": 2.281, "share_of_its_oxygens_on_Si": 0.19, "share_of_its_oxygens_on_Hf": 0.69}, "V": {"effective_coordination_number": 3.9, "oxygen_bond_angstrom": 1.712, "share_of_its_oxygens_on_Si": 0.12, "share_of_its_oxygens_on_Hf": 0.62}}, "Si_O_Si_bridges": 46, "oxygens_on_one_Si": 4, "O_O_bonds": 0}, "structure_from_the_learned_potentials": {"cell_angstrom": [10.5, 10.5, 30.0], "elements": "O Si Si O Si Si O O O O O O O O Si Si O Si O O Si O Si O O O O O O O O O Si Si Si Si O Si O O O O O O O O O Si Si Si O O Si O Si Si Si O O Si O Si O O O O O O O O Si O O O O Hf O Hf Hf O O Hf O O Hf O O O O O O O O O Hf O O O O Hf Hf O Hf Hf Hf O O Hf O Hf O O Hf Hf Hf O Hf O Hf Hf O Hf O O O O O O O O O O O O Hf O O Hf O O Hf Hf O O V O O Pb O O V Pb O O Pb O Pb O O O O Pb Pb", "tags": "0011110101001001111010101000011110000011100111111000010001011110000010012121122121112112222211121212122112222122222112121111111221211112222112121111111111111111111", "positions_angstrom": [[3.792, 8.636, 7.808], [7.759, 6.128, 6.076], [9.74, 1.057, 9.513], [5.345, 9.144, 12.748], [0.018, 8.709, 9.047], [2.097, 9.574, 11.185], [2.529, 9.743, 5.879], [4.12, 5.234, 9.996], [0.84, 8.974, 7.683], [9.707, 7.316, 9.185], [9.82, 1.981, 8.211], [0.315, 0.647, 6.191], [1.024, 8.707, 10.318], [5.934, 2.507, 5.785], [5.158, 8.145, 8.55], [7.479, 0.289, 11.267], [8.339, 3.534, 11.96], [3.149, 1.274, 9.228], [6.148, 0.451, 10.352], [5.305, 6.587, 8.167], [0.759, 1.365, 12.108], [7.894, 6.068, 7.686], [4.832, 5.21, 11.453], [7.062, 10.428, 5.739], [6.563, 3.018, 9.859], [6.581, 5.103, 5.627], [7.075, 1.338, 7.937], [5.059, 8.904, 5.502], [7.426, 7.683, 5.666], [5.068, 8.275, 10.16], [2.999, 8.435, 11.839], [8.476, 1.305, 10.451], [7.494, 4.072, 10.68], [0.003, 4.905, 6.214], [1.467, 10.311, 6.964], [2.9, 5.617, 6.008], [6.392, 8.9, 7.807], [5.436, 4.038, 6.093], [4.054, 3.943, 12.115], [1.619, 4.732, 11.316], [0.483, 1.4, 10.495], [0.161, 3.307, 6.061], [8.515, 2.015, 5.888], [6.429, 5.096, 11.31], [1.302, 10.356, 12.372], [9.952, 1.702, 12.984], [2.908, 2.694, 9.99], [8.446, 2.318, 13.008], [6.096, 1.589, 9.185], [7.073, 1.446, 6.319], [10.377, 5.223, 7.813], [4.625, 1.343, 8.517], [3.629, 8.592, 6.173], [8.636, 4.911, 9.861], [6.535, 8.962, 6.168], [9.963, 1.967, 6.591], [4.356, 5.309, 8.432], [1.964, 2.382, 12.435], [9.2, 5.596, 5.493], [2.618, 3.491, 11.413], [3.023, 0.075, 10.325], [4.605, 8.163, 11.74], [9.57, 9.999, 9.125], [1.372, 5.433, 5.54], [4.016, 4.548, 5.421], [2.956, 5.472, 7.634], [5.168, 4.098, 7.708], [2.117, 0.875, 8.038], [8.109, 2.809, 14.513], [3.246, 7.139, 5.601], [9.157, 5.873, 8.666], [8.018, 9.366, 11.703], [4.28, 7.349, 24.579], [7.338, 1.162, 12.674], [0.783, 10.164, 24.534], [6.148, 10.255, 20.426], [4.295, 9.429, 20.972], [0.782, 3.544, 23.044], [4.283, 8.795, 23.057], [9.5, 3.7, 19.013], [6.034, 4.959, 22.562], [2.552, 5.036, 20.427], [1.008, 1.609, 17.398], [6.227, 0.747, 15.175], [4.282, 3.543, 23.046], [9.323, 1.148, 18.758], [4.438, 6.228, 20.151], [6.034, 10.208, 22.572], [0.782, 4.909, 24.519], [7.78, 10.163, 24.533], [7.784, 4.91, 24.519], [2.532, 4.957, 22.563], [4.114, 4.533, 17.281], [0.718, 0.973, 20.556], [2.442, 10.235, 20.506], [7.78, 2.105, 24.575], [3.876, 9.517, 16.077], [7.78, 7.35, 24.577], [3.24, 1.128, 19.373], [6.031, 6.205, 24.149], [4.056, 10.24, 17.847], [4.28, 2.103, 24.577], [0.782, 8.797, 23.059], [10.316, 0.113, 17.091], [7.673, 2.489, 19.325], [2.533, 2.429, 22.762], [9.532, 7.682, 22.767], [7.782, 8.796, 23.058], [9.531, 10.209, 22.577], [4.36, 2.868, 18.622], [6.031, 7.682, 22.766], [2.531, 10.21, 22.574], [9.531, 6.204, 24.149], [9.53, 0.962, 24.158], [2.532, 6.205, 24.149], [0.744, 8.943, 20.852], [9.527, 5.226, 20.383], [0.782, 2.105, 24.573], [9.468, 10.28, 20.403], [6.031, 0.958, 24.156], [4.221, 3.741, 20.844], [0.942, 7.61, 19.077], [2.316, 3.588, 18.896], [7.863, 1.027, 20.744], [0.796, 3.77, 20.917], [2.467, 9.136, 18.76], [9.178, 7.691, 15.86], [9.531, 2.43, 22.763], [4.286, 10.161, 24.531], [7.797, 3.773, 20.955], [4.283, 4.909, 24.519], [9.95, 9.177, 18.558], [0.866, 6.285, 20.669], [0.801, 6.967, 14.127], [6.07, 5.137, 20.517], [9.533, 4.957, 22.561], [6.03, 2.43, 22.762], [7.781, 3.544, 23.044], [2.532, 7.683, 22.767], [1.146, 7.267, 16.889], [0.604, 2.452, 19.228], [2.532, 0.96, 24.156], [7.816, 9.028, 20.783], [0.782, 7.35, 24.578], [0.315, 7.851, 15.528], [0.669, 9.578, 15.609], [5.805, 1.537, 19.458], [1.962, 4.726, 16.859], [7.303, 2.353, 17.212], [7.697, 6.231, 20.187], [7.528, 1.638, 15.74], [0.388, 6.37, 11.989], [4.243, 1.612, 17.038], [8.754, 0.46, 15.915], [3.929, 0.756, 14.806], [6.158, 3.988, 18.901], [4.442, 6.701, 17.926], [9.814, 6.453, 18.732], [5.722, 9.469, 18.61], [2.378, 6.182, 18.669], [4.663, 6.604, 12.229], [7.251, 9.103, 13.813], [8.047, 7.604, 18.167]]}, "structure_after_r2SCAN": {"cell_angstrom": [10.5, 10.5, 30.0], "elements": "O Si Si O Si Si O O O O O O O O Si Si O Si O O Si O Si O O O O O O O O O Si Si Si Si O Si O O O O O O O O O Si Si Si O O Si O Si Si Si O O Si O Si O O O O O O O O Si O O O O Hf O Hf Hf O O Hf O O Hf O O O O O O O O O Hf O O O O Hf Hf O Hf Hf Hf O O Hf O Hf O O Hf Hf Hf O Hf O Hf Hf O Hf O O O O O O O O O O O O Hf O O Hf O O Hf Hf O O V O O Pb O O V Pb O O Pb O Pb O O O O Pb Pb", "tags": "0011110101001001111010101000011110000011100111111000010001011110000010012121122121112112222211121212122112222122222112121111111221211112222112121111111111111111111", "positions_angstrom": [[3.792, 8.636, 7.808], [7.759, 6.128, 6.076], [9.749, 1.056, 9.515], [5.544, 8.935, 12.737], [0.059, 8.693, 9.069], [2.114, 9.552, 11.196], [2.529, 9.743, 5.879], [4.112, 5.196, 9.986], [0.84, 8.974, 7.683], [9.717, 7.313, 9.182], [9.82, 1.981, 8.211], [0.315, 0.647, 6.191], [1.105, 8.629, 10.309], [5.934, 2.507, 5.785], [5.158, 8.145, 8.55], [7.481, 0.325, 11.291], [8.315, 3.602, 12.062], [3.156, 1.247, 9.227], [6.179, 0.399, 10.315], [5.305, 6.587, 8.167], [0.746, 1.343, 12.075], [7.894, 6.068, 7.686], [4.815, 5.154, 11.442], [7.062, 10.428, 5.739], [6.57, 3.001, 9.898], [6.581, 5.103, 5.627], [7.075, 1.338, 7.937], [5.059, 8.904, 5.502], [7.426, 7.683, 5.666], [5.044, 8.245, 10.159], [3.071, 8.533, 11.962], [8.49, 1.326, 10.444], [7.504, 4.064, 10.717], [0.003, 4.905, 6.214], [1.467, 10.311, 6.964], [2.9, 5.617, 6.008], [6.392, 8.9, 7.807], [5.436, 4.038, 6.093], [4.05, 3.891, 12.111], [1.622, 4.656, 11.239], [0.516, 1.409, 10.458], [0.161, 3.307, 6.061], [8.515, 2.015, 5.888], [6.419, 5.111, 11.297], [1.255, 10.325, 12.336], [9.916, 1.683, 12.893], [2.929, 2.654, 9.993], [8.414, 2.301, 13.029], [6.101, 1.579, 9.193], [7.073, 1.446, 6.319], [10.377, 5.223, 7.813], [4.625, 1.343, 8.517], [3.629, 8.592, 6.173], [8.636, 4.896, 9.863], [6.535, 8.962, 6.168], [9.963, 1.967, 6.591], [4.356, 5.309, 8.432], [1.96, 2.34, 12.44], [9.2, 5.596, 5.493], [2.623, 3.428, 11.411], [3.03, 0.043, 10.315], [4.622, 8.096, 11.739], [9.614, 9.984, 9.173], [1.372, 5.433, 5.54], [4.016, 4.548, 5.421], [2.956, 5.472, 7.634], [5.168, 4.098, 7.708], [2.117, 0.875, 8.038], [8.188, 2.499, 14.619], [3.246, 7.139, 5.601], [9.157, 5.873, 8.666], [8.123, 9.447, 11.731], [4.83, 6.278, 24.499], [7.231, 1.287, 12.584], [1.332, 9.092, 24.454], [6.682, 9.226, 20.359], [4.855, 8.344, 20.904], [1.332, 2.472, 22.964], [4.832, 7.724, 22.977], [10.043, 2.68, 18.933], [6.584, 3.887, 22.482], [3.082, 3.985, 20.328], [1.526, 0.613, 17.336], [6.917, -0.124, 14.938], [4.831, 2.472, 22.966], [9.83, 0.13, 18.651], [4.953, 5.151, 20.0], [6.583, 9.137, 22.492], [1.331, 3.838, 24.439], [8.329, 9.092, 24.453], [8.334, 3.839, 24.439], [3.082, 3.886, 22.483], [4.621, 3.392, 17.166], [1.279, -0.089, 20.454], [3.01, 9.133, 20.407], [8.329, 1.034, 24.495], [4.67, 8.485, 15.892], [8.329, 6.279, 24.497], [3.821, 0.021, 19.293], [6.58, 5.134, 24.069], [4.61, 9.118, 17.71], [4.829, 1.032, 24.497], [1.332, 7.726, 22.979], [10.726, -0.812, 16.938], [8.216, 1.441, 19.27], [3.082, 1.357, 22.682], [10.082, 6.611, 22.687], [8.331, 7.725, 22.978], [10.08, 9.138, 22.497], [4.901, 1.77, 18.554], [6.58, 6.611, 22.686], [3.08, 9.138, 22.494], [10.08, 5.133, 24.069], [10.08, -0.11, 24.078], [3.081, 5.134, 24.069], [1.302, 7.87, 20.776], [10.077, 4.177, 20.314], [1.331, 1.034, 24.493], [10.053, 9.251, 20.31], [6.58, -0.113, 24.076], [4.771, 2.687, 20.778], [1.455, 6.578, 18.962], [2.864, 2.509, 18.84], [8.432, -0.034, 20.676], [1.328, 2.72, 20.841], [3.08, 8.008, 18.682], [9.895, 7.772, 15.911], [10.08, 1.359, 22.683], [4.835, 9.09, 24.451], [8.329, 2.714, 20.88], [4.832, 3.838, 24.439], [10.567, 8.242, 18.507], [1.432, 5.229, 20.57], [1.147, 6.512, 13.958], [6.56, 4.044, 20.442], [10.082, 3.886, 22.481], [6.579, 1.358, 22.682], [8.33, 2.473, 22.964], [3.082, 6.612, 22.687], [1.567, 6.316, 16.764], [1.135, 1.407, 19.152], [3.081, -0.111, 24.076], [8.366, 7.954, 20.601], [1.331, 6.278, 24.498], [0.977, 7.279, 15.498], [1.716, 8.842, 15.761], [6.358, 0.507, 19.44], [2.466, 3.545, 16.743], [7.767, 1.282, 17.163], [8.194, 5.167, 20.184], [8.07, 0.959, 15.583], [0.338, 6.175, 11.982], [4.831, 0.52, 16.986], [9.561, 0.12, 15.536], [4.421, -0.18, 14.75], [6.686, 2.932, 18.814], [4.926, 5.558, 17.756], [10.275, 5.487, 18.732], [6.272, 8.454, 18.536], [2.848, 5.083, 18.507], [4.573, 6.54, 12.201], [7.519, 8.5, 13.63], [8.422, 6.704, 18.467]]}, "run_times": ["melt and quench of 2 cells with the learned potential PET-MAD, 64 runs (163 atoms): 3,244 to 5,828 s each on 4 vCPUs (AMD EPYC, Intel Xeon).", "r²SCAN relaxation, 127 runs (163 atoms): 108 to 819 s each on 16 vCPUs (AMD EPYC, Intel Xeon).", "HSE06 single point, 4 runs (163 atoms): 756 to 891 s each on 16 vCPUs (AMD EPYC)."]}